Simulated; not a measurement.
{"formula": "Zr2SeS3", "space_group": "C2/m", "property": "point defect", "of": {"defect": "S on Se's site"}, "method": {"name": "HSE06 supercell at one k-point, with the atoms held where r²SCAN+rVV10 left them after a search in PBEsol, and corrected for its size", "program": "VASP 6.6.1, with our DFT code for the band gap and the permittivities, and pydefect 0.10.1 for the correction"}, "notes": ["Charges from +2 to −2 were calculated, in a supercell of 48 atoms whose images lie 9.8 Å apart. There, at one mean-value k-point, away from Γ, VASP relaxed 16 defect structures with PBEsol, and then, with r²SCAN+rVV10, the best at each charge that the defect held. A relaxation stops, often at its first step in the second functional, once it is predicted to gain under 4 meV more in the first or 8 meV in the second, and that gain is counted. One that runs out of steps may have up to 50 meV left. The size correction (after Kumagai and Oba) uses a static permittivity of 5 to 46 by axis.", "VASP then ran HSE06 on one of the defect's structures and on the perfect cell, with the atoms held. Those are the states that were stable in r²SCAN or might become so, and the hybrid hasn't tested any other charge. The valence-band top is the perfect cell's highest level, moved by r²SCAN's step from its k-point to the true top, and the gap of 1.3 eV is HSE06's by our DFT code.", "An electron that might trap itself beside it wasn't sought. Only the nearest neighbours are listed, so longer bonds may be left out."], "caution": "The crystal's structure or ground state is in some doubt; see the notes after the results.", "values": {"host_band_gap_eV": 1.34, "stable_charges": [0], "transition_levels": []}, "structure": {"cell": {"a": 16.075, "b": 3.707, "c": 12.832, "beta": 130.54}, "sites": [["Zr", "4i", 0.2457, 0, 0.1206], ["Zr", "4i", 0.2528, 0, 0.626], ["Se", "4i", 0.1209, 0, 0.6865], ["S", "4i", 0.1314, 0, 0.1949], ["S", "4i", 0.3677, 0, 0.0549], ["S", "4i", 0.3662, 0, 0.5518]], "relaxed_in": "r²SCAN+rVV10", "starting_structure": "a calculated one from the Alexandria database"}, "ground_state": {"method": "r²SCAN+rVV10", "program": "our DFT code", "energy_above_hull_meV_per_atom": 10, "magnetic_order": "none"}, "notes_on_the_results": {"notes": ["The defect is neutral at every Fermi level, with no level found in the gap. No positive state was found to be stable in the gap. No negative state was found to be stable in the gap.", "Counting from the valence-band top, the study from r²SCAN+rVV10's energies, in the same gap, has no level in the gap.", "At a charge of 0, it has 3 Zr at 2.56 Å, where Se had 3 Zr at 2.69 Å.", "The remaining notes are on the crystal's structure and ground state.", "At its size, the gap in r²SCAN+rVV10 is typically 20 to 40% too narrow, by our tests, and can be under half the real one."], "on_the_method": {"known_error": "This sort of defect wasn't checked systematically, but donors' levels deeper than 0.1 eV were 0.3 eV from measured ones on average, and anion vacancies' 0.5 eV."}}, "run_times": {"this_property": ["Our DFT code, r²SCAN single point, 2 runs (12 atoms): 14 s (36 k-points) and 24 s (135 k-points) on 4 vCPUs (AMD EPYC).", "Our DFT code, r²SCAN single point with band energies, 2 runs (12 atoms, 80 k-points): 9 s (bands at 69 k-points) and 15 s (bands at 157 k-points) on 16 vCPUs (AMD EPYC).", "Our DFT code, HSE06 single point with band energies (12 atoms, 60 k-points, bands at 4 k-points): 2.8 min on 16 vCPUs (AMD EPYC).", "Our DFT code, r²SCAN single point with band energies (12 atoms, 81 k-points, bands at 4 k-points): 12 s on 4 vCPUs (AMD EPYC).", "Our DFT code, r²SCAN DFPT Γ-point phonons, permittivity and Born charges with their ground state (12 atoms, 80 k-points, 320-point k-mesh for the density and further k-points of its own for the field's response): 2.5 min on 16 vCPUs (AMD EPYC).", "pydefect, finite-size charge corrections, 16 runs: 2 to 4 s each on 4 vCPUs (AMD EPYC), summing to 48 s.", "Its runs, timed or not, include those on the perfect crystal, and the semilocal search for the defect's structures."]}}